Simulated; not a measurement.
{"formula": "MgPdAgSn", "space_group": "F-43m", "property": "relaxed structure and formation energy", "method": {"name": "r²SCAN", "program": "dft", "known_error": "On alloys and other crystals with few anions or none in our tests, it missed measured formation enthalpies by 0.05 eV per atom and volumes by 1.5% on average. Its competing phases and elements may have used any of our builds. Put on one zero, their energies agreed within 0.13 meV per atom in nine of ten, but about one magnetic run in fifty ended in another state."}, "notes": ["A learned potential took the relaxation's first steps, and DFT finished it. No distortion of lower symmetry was looked for, except any that an order of spins or orbitals brings, so the crystal may be unstable against one.", "The values with spin–orbit coupling rest on a further run, with no atom moved. All the others leave it out.", "The hull is built from a list of measured and predicted phases of these elements, in the same method. Most of those were relaxed by a learned potential and then loosely by DFT, which in a few left the potential's cell as it was.", "In our tests the cohesive energies of 22 transition metals missed by 0.4 eV per atom on average, and a compound carries its elements' errors in proportion.", "The states at the Fermi level are averaged over about 0.1 eV.", "Our list of phases has no other structure of this formula, so none was compared.", "r²SCAN puts grey tin, the reference for Sn, about 0.1 eV per atom too far below white tin, the metal (against the real difference in Mehl et al., arXiv:2010.07168). So a metal's formation energy can be about 0.1 eV too high for each Sn atom, as our fit to measured intermetallics also finds, with a wide scatter. That changes its energy above the hull only where elemental Sn is a competing phase."], "structure": {"cell": {"a": 6.581}, "sites": [["Mg", "4a", 0, 0, 0], ["Pd", "4c", 0.25, 0.25, 0.25], ["Ag", "4d", 0.75, 0.75, 0.75], ["Sn", "4b", 0.5, 0.5, 0.5]], "relaxed_in": "r²SCAN", "before_relaxation": {"source": "a calculated one from the Open Quantum Materials Database", "space_group": "F-43m", "cell": {"a": 6.629}, "sites": [["Mg", "4a", 0, 0, 0], ["Pd", "4c", 0.25, 0.25, 0.25], ["Ag", "4d", 0.75, 0.75, 0.75], ["Sn", "4b", 0.5, 0.5, 0.5]]}}, "values": {"formation_energy_eV_per_atom": -0.366, "energy_above_hull_meV_per_atom": 51, "cohesive_energy_eV_per_atom": 3.35, "band_gap_eV": 0.0, "states_at_fermi_level_per_eV_per_atom": 0.24, "unenhanced_sommerfeld_coefficient_mJ_per_K2_per_mol_of_atoms": 0.57, "density_g_per_cm3": 8.32, "volume_Å3_per_atom": 17.82, "magnetic_order": "none", "formation_energy_with_spin_orbit_eV_per_atom": -0.362, "band_gap_with_spin_orbit_eV": 0.0, "states_at_fermi_level_with_spin_orbit_per_eV_per_atom": 0.24, "dimensions_of_bonding": 3, "is_polar": false, "nearest_neighbours_Å": {"Mg–Ag": 2.85, "Mg–Pd": 2.85, "Pd–Sn": 2.85}, "neighbours": {"Mg": "4 Pd at 2.85 Å, 4 Ag at 2.85 Å and 6 Sn at 3.29 Å", "Pd": "4 Sn at 2.85 Å, 4 Mg at 2.85 Å and 6 Ag at 3.29 Å", "Ag": "4 Mg at 2.85 Å, 4 Sn at 2.85 Å and 6 Pd at 3.29 Å", "Sn": "4 Pd at 2.85 Å, 4 Ag at 2.85 Å and 6 Mg at 3.29 Å"}, "lowest_mixture_of_other_formulas": [{"formula": "Mg2Pd3Sn2", "space_group": "R3m", "share_of_atoms": 0.583, "formation_energy_eV_per_atom": -0.64, "structure_is_from": "OQMD"}, {"formula": "MgAg3", "space_group": "Cmcm", "share_of_atoms": 0.333, "formation_energy_eV_per_atom": -0.13, "structure_is_by_analogy": true}, {"formula": "Sn", "share_of_atoms": 0.083}], "energy_above_that_mixture_meV_per_atom": 51}, "notes_on_the_results": {"notes": ["The formation energy is relative to hcp Mg, fcc Pd (ferromagnetic in r²SCAN, unlike the real metal; the moments lower that metal by about 10 meV per Pd atom), fcc Ag and grey Sn.", "No lower state came from starting with parallel spins."]}, "run_times": {"relaxation_and_ground_state": ["The learned potential PET-MAD, first guess at the structure, which DFT may not use (4 atoms): 18 s on 4 vCPUs (AMD EPYC).", "r²SCAN single point, 4 runs (4 atoms): from 4 s (432 k-points, light settings) to 7 s (432 k-points, spin-polarised, light settings) on 4 vCPUs (Intel Xeon), summing to 21 s.", "r²SCAN relaxation, 2 runs (4 atoms, 4 steps): 7 s (8×8×8 k-mesh) and 13 s (14×14×14 k-mesh) on 4 vCPUs (Intel Xeon).", "r²SCAN single point with band energies (4 atoms, 9×9×9 k-mesh, bands at 108 k-points): 25 s on 4 vCPUs (Intel Xeon).", "r²SCAN single point with density of states (4 atoms, 2,000 k-points): 13 s on 4 vCPUs (Intel Xeon).", "r²SCAN+SOC single point with density of states (4 atoms, 2,000 k-points): 12 s on 16 vCPUs (Intel Xeon).", "Together these used 9.7 vCPU-minutes."]}}